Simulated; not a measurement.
{"step": "SiH(CH3)3* → Si(CH3)3* + H*", "face": "Pt(111)", "about": "Part of a network of reactions for the thermal atomic layer deposition of Pt on itself. The slab was cut from the crystal at rev-vdW-DF2's lattice (a = 3.954 Å), and is 6.8 Å thick, with its lowest 50% of atoms held. In rev-vdW-DF2's tests of this slab with Cl, CO and an adatom, a finer k-mesh than the energies' moved an energy of adsorption by up to 0.02 eV (1.5%), a wider cell (where the site was the same) by 0.03 eV (1.7%), and more held layers by 0.04 eV (2.7%), where the percentages are of those energies' mean size.", "method": "Plane-wave PAW DFT in our DFT code. rev-vdW-DF2 made the structures and vibrations, from starts that learned potentials proposed, and r²SCAN+rVV10, optB88-vdW and RPBE are single points on those structures. optB88-vdW is close kin to rev-vdW-DF2, so their agreement shows little, and RPBE has no dispersion, so it binds large fragments too weakly. A star marks what is adsorbed. Each fragment is alone in its cell on a clean face, where a film that grows is crowded and rough. Energies are electronic, with no zero-point energy unless they say so. The slab is Pt76, with its lowest 38 atoms held, in a cell of 1.29 nm² by 25 Å, with a dipole correction. Its k-mesh is 2×2 shifted for structures and 3×3 shifted for energies, which are extrapolated from a Gaussian smearing of 0.2 eV. Each energy had a search for lower electronic states. rev-vdW-DF2's also tested for a magnet, and the other methods have spin only where it found one. Wavenumbers are with the slab held still, so by the reduced mass the stretch of a bond to one of its atoms is too low, by up to about half where that atom is much the lighter. Reactants and products are each at their lowest found, and apart, from runs that aren't among those timed here. For a metal complex that any cycle doses, a whole silane, H2, O2, O3 and N2O, that is only among the forms in which it lands from the gas. Free molecules and solids were relaxed in rev-vdW-DF2 too, in cells and meshes of their own, and each method has one cutoff for them and the slab. Atoms count as bonded within 1.22 times the sum of their covalent radii plus 0.1 Å, and hollows of different stacking aren't told apart.", "search": "The learned potential PET-MAD began 18 scans and 40 guesses with the bonds half made, and refined the lowest, which it also tried at 24 other places. Another learned potential climbed from 32 copies of the lowest tops. DFT tried 2 of the lowest paths, and a lower one may exist. Moves between sites and conformers are taken to be faster than the step. One calculator jumped between all these structures, which is the likely cause of any warning on its trajectory's energy.", "known_errors": ["Against 15 barriers of small molecules on Ru, Rh, Ir and NiAl, derived from measurements (three are those of functionals that match molecular beams, one of them RPBE), the mean absolute error was 0.41 eV (46% of the mean size) in rev-vdW-DF2, 0.50 (55%) in r²SCAN+rVV10, 0.35 (39%) in optB88-vdW and 0.16 (18%) in RPBE. On average rev-vdW-DF2 put the 7 from the gas 0.56 eV (77%) too low, the 5 splittings on the surface 0.29 eV (31%) too low and the 3 recombinations 0.28 eV (22%) too high. In rev-vdW-DF2, 29 differences between them of over 0.2 eV (0.87 on average) were 58% off, and 86% had the right sign. So rev-vdW-DF2 missed our pass mark (0.2 eV and 25%, with differences under 50% off and 85% right in sign). RPBE met it. Trends between faces are barely tested. No measured case had a halogen, a precursor or a large ligand, or was on Mo or a silicide.", "A random 162 steps were searched again on PET-MAD alone, about three times as hard and from another seed. In rev-vdW-DF2 its top was over 0.1 eV lower (about 14% of a typical barrier) in 24, and that much higher in 11. Only 10 of the lower ones were converged saddles that lead to the products, and those were at most 0.5 eV lower.", "As a test of the program alone, VASP made r²SCAN+rVV10 single points on the same structures for 1099 steps of smaller fragments without spin. Its barriers differed from our DFT code's by a mean 0.004 eV (0.6% of their mean size), and by at most 0.03."], "outcome": "On the lowest proposed path DFT couldn't converge this step's saddle, so the barrier is only an estimate, which may be too high or too low. The top is no stationary point: DFT relaxed it with its reacting coordinates held where PET-MAD's path was highest, and with springs on any other bond within the adsorbate that was about to part. Its distances from the slab were held too, as a first relaxation slid away from that point or was otherwise unsound. ", "reaction_energy_eV": {"rev-vdW-DF2": -1.55, "r²SCAN+rVV10": -1.8, "optB88-vdW": -1.44, "RPBE": -1.19, "range": "0.61 eV, 41% of their mean size (0.36 eV without RPBE)", "signs": "agree"}, "in_rev-vdW-DF2": {"apart": {"SiH(CH3)3*": "no bond to the slab", "Si(CH3)3*": "Si to 1 Pt", "H*": "H to 3 Pt"}, "at_the_top": {"bonds_to_the_slab_Å": "none, and the nearest contact is 2.28 Å", "own_bonds_Å": {"C1–Si5": 1.88, "Si5–H6": 1.49, "Si5–C7": 1.89, "Si5–C11": 1.88}, "bader_charge_e": 0.08, "bader_charges_e": {"C1": -0.72, "Si5": 2.74, "C7": -0.72, "C11": -0.7}, "work_function_eV": {"clean": 5.95, "with_it": 5.49}, "largest_move_of_a_slab_atom_Å": 0.02, "wavenumbers_cm-1": "45i 19i 20 43 93 127 161 211 224 240 274 286 586 593 597 660 670 707 780 825 843 863 867 1157 1183 1242 1332 1343 1368 1375 1411 1413 2174 2784 2808 2848 2891 2936 2964 2966 3007 3022", "structure_Å": "C1 0.00 0.00 2.84; H2 0.93 0.00 2.24; H3 0.13 -0.76 3.63; H4 -0.85 -0.33 2.21; Si5 -0.27 1.65 3.70; H6 -1.52 1.53 4.50; C7 -0.40 3.28 2.75; H8 0.52 3.46 2.16; H9 -0.48 4.10 3.48; H10 -1.30 3.33 2.10; C11 1.23 1.86 4.81; H12 2.14 1.99 4.20; H13 1.39 0.98 5.45; H14 1.14 2.75 5.46"}}, "notes": ["SiH(CH3)3* is taken as it lands from the gas, with no full bond from its Si to the slab. A form with one may be much lower, and may be the one in which it lands on another face.", "In RPBE the reactant lies above the free molecule at this structure, so that method's rates here mean little."], "doubts": ["Some of these results are doubtful; see the notes after them."], "notes_on_the_results": {"doubts": ["On PET-MAD the molecule broke as it landed in 36 of 112 tries, so it probably also has a faster way to split than this one."]}, "run_times": ["a search for a fragment's poses with the learned potential PET-MAD (90 atoms): 760 s on 16 vCPUs (Intel Xeon).", "a search for a step's saddles with the learned potential PET-MAD (90 atoms): 1,108 s on 16 vCPUs (Intel Xeon).", "rev-vdW-DF2 search for a saddle and its ends in our DFT code, with the learned potential PET-MAD choosing the steps, 3 runs (90 atoms): 1,450 to 8,781 s each on 16 vCPUs (Intel Xeon).", "rev-vdW-DF2 relaxation of a slab in our DFT code (76 atoms): 85 s on 16 vCPUs (Intel Xeon).", "rev-vdW-DF2 single point on a slab in our DFT code, with a search for lower electronic states, 3 runs (76 to 90 atoms): 26 to 629 s each on 16 vCPUs (AMD EPYC, Intel Xeon).", "r²SCAN+rVV10 single point on a slab in our DFT code, with a search for lower electronic states, 2 runs (76 to 90 atoms): 201 to 227 s each on 16 vCPUs (AMD EPYC).", "optB88-vdW single point on a slab in our DFT code, with a search for lower electronic states, 2 runs (76 to 90 atoms): 106 to 115 s each on 16 vCPUs (AMD EPYC).", "RPBE single point on a slab in our DFT code, with a search for lower electronic states, 2 runs (76 to 90 atoms): 88 to 129 s each on 16 vCPUs (Intel Xeon).", "searches for saddles and their ends with a learned potential, and not DFT (90 atoms): 13 s on one shared H100.", "rev-vdW-DF2 relaxation of a held top in our DFT code, with the learned potential PET-MAD choosing the steps (90 atoms): 160 s on 16 vCPUs (Intel Xeon).", "rev-vdW-DF2 force constants of an adsorbate by finite differences in our DFT code, 3 runs (90 atoms): 570 to 921 s each on 16 vCPUs (AMD EPYC)."]}